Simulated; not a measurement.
{"formula": "HgMn2SnCl8", "space_group": "P2/m", "property": "band gap", "method": {"name": "HSE06, without phonons or spin–orbit coupling, but for the values that name the coupling", "program": "dft", "known_error": "We have no test on such magnets, and in our tests on 44 magnetic insulators of 3d metals HSE06 missed the measured gap by 0.7 eV on average."}, "notes": ["Whether the gap is direct is judged in the zone of the magnetic cell, which is twice as large as the crystal's primitive cell and folds its bands.", "That is with the moments along c, and is only an estimate, since a magnet's band edges may be other states in the two methods.", "The remaining notes are on the crystal's structure and ground state.", "r²SCAN+U+rVV10 can choose the wrong magnetic order, or give one to a crystal that really has none."], "structure": {"cell": {"a": 6.023, "b": 7.757, "c": 6.373, "beta": 90.37}, "sites": [["Hg", "1a", 0, 0, 0], ["Mn", "2l", 0.5, 0.2439, 0.5], ["Sn", "1b", 0, 0.5, 0], ["Cl", "2m", 0.2653, 0, 0.6481], ["Cl", "2n", 0.2752, 0.5, 0.6404], ["Cl", "4o", 0.2615, 0.2372, 0.1694]], "relaxed_in": "r²SCAN+U+rVV10 (U = 1.7 eV on Mn)", "starting_structure": "a calculated one from the Alexandria database"}, "values": {"band_gap_eV": 2.49, "gap_type": "indirect", "least_direct_gap_eV": 2.88, "band_gap_with_spin_orbit_eV": 2.49, "sizes_of_the_largest_moments_within_atomic_spheres_μB": {"Mn": 4.51}}, "ground_state": {"method": "r²SCAN+U+rVV10", "program": "dft", "energy_above_hull_meV_per_atom": 71, "band_gap_eV": 1.79, "band_gap_with_spin_orbit_eV": 1.79, "magnetic_order": "antiferromagnetic"}, "notes_on_the_results": {"notes": ["Spin–orbit coupling doesn't change the gap in r²SCAN+U+rVV10 on this structure, and so is taken not to change HSE06's."]}, "run_times": {"this_property": ["HSE06 single point with band energies (24 atoms, 18 k-points, bands at 6 k-points, spin-polarised): 42 s on 32 vCPUs (Intel Xeon)."]}}